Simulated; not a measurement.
{"material": "amorphous Ta₆₉Ti₁₉Sr₁₂ oxide", "family": "amorphous high-κ oxides", "design": {"base": "Ta", "second": "Ti", "second_percent": 19, "third": "Sr", "third_percent": 12, "fourth": null, "fourth_percent": 0, "nitrogen": 0}, "nominal_atomic_percent": {"O": 68.99, "Sr": 3.72, "Ta": 21.4, "Ti": 5.89}, "method": "One cell of this glass, which learned potentials quenched from the melt and DFT then relaxed. One cell's values scatter about the glass's. Springs kept the hot anions from pairing. So fast a quench leaves more disorder than a real glass has, and the composition may really crystallise or unmix. VASP then calculated the cells in r²SCAN+rVV10 at one k-point, without spin. A cell counts as relaxed if no force is over 0.15 eV/Å. A learned potential proposes how the ions follow a strain or a field, and directions in which it slides are pinned. That can leave one cell's modulus a fifth too high. The moduli are Voigt's averages, an upper bound. Neighbours are counted within 1.32 times the cation's usual distance to its three nearest anions, and their means are over the cations. The mean bond length averages each kind of bond's median. The formation energy is from the elements' crystals and molecules, whose runs had their own cutoff and k-meshes, with no correction. The electrons' responses are plain r²SCAN's. The spectrum is of independent electrons on a finer mesh, with the empty bands raised by HSE06's shift. Tauc's line is fitted where α is 30,000 to 200,000 per cm, and no gap is given where it ends well below the cells' lowest transitions. The index is at 633 nm, from ε∞ in a finite field, with that spectrum's dispersion.", "check_against_measurements": {"summary": "Against measurements on dense films and bulk glasses of oxides and oxynitrides, this method's mean error, and its root-mean-square error in a change, were: density 1% low and 5% (45 cases); Young's modulus 18% low and 21% (29 cases); index 1% high and 3% (34 cases); dielectric constant κ 3% low and 37% (76 cases); Tauc gap 13% low and 23% (31 cases, and 1 with no value). Over amorphous materials of all sorts, they were 1% high and 2% for 50 bond lengths, and 1% high and 13% for 53 coordination numbers. No formation energy or thermal conductivity was compared.", "properties": {"density": {"bar": "met", "least_change_taken_as_resolved": "12%"}, "Young's modulus": {"bar": "missed, with an error in a change of 21% (23% among films), against a bar of 11% and 64% for predicting no change", "least_change_taken_as_resolved": "26%"}, "refractive index": {"bar": "missed, with an error in a change of 4.1% among films, against a bar of 3.5% and 19% for predicting no change", "least_change_taken_as_resolved": "7%"}, "dielectric constant κ": {"bar": "missed, with an error in a change of 37% (45% among films), against a bar of 15% and 90% for predicting no change", "least_change_taken_as_resolved": "57%"}, "Tauc gap": {"bar": "missed, with an error in a change of 23%, against a bar of 9% and 39% for predicting no change", "least_change_taken_as_resolved": "26%"}, "mean bond length": {"bar": "missed, with an error in a change of 2.7% among films, against a bar of 2% and 22% for predicting no change", "least_change_taken_as_resolved": "4%"}, "mean coordination number": {"bar": "missed, with an error in a change of 13% (15% among films), against a bar of 10% and 69% for predicting no change", "least_change_taken_as_resolved": "17%"}}}, "atoms_in_the_cell": {"O": 70, "Sr": 3, "Ta": 22, "Ti": 6}, "density_g_per_cm3": 6.958, "youngs_modulus_gpa": 98.058, "mean_coordination": 6.065, "mean_bond_length_angstrom": 2.049, "formation_energy_ev_per_atom": -3.129, "static_dielectric_constant": 18.723, "refractive_index": 2.138, "tauc_gap_ev": 4.404, "bulk_modulus_gpa": 90.109, "shear_modulus_gpa": 37.182, "electronic_dielectric_constant": 4.376, "hse06_gap_between_levels_at_gamma_ev": 4.395, "failures": [], "structure_from_the_learned_potential": {"cubic_cell_side_angstrom": 11.239, "positions_angstrom": {"O": [[9.898, 5.331, 1.821], [10.761, 3.552, 4.309], [3.716, 10.266, 6.94], [7.39, 0.916, 3.434], [10.258, 7.989, 7.307], [6.262, 7.686, 2.83], [0.873, 10.27, 1.291], [5.439, 4.395, 2.99], [5.428, 7.375, 8.355], [0.873, 7.068, 1.745], [8.084, 3.122, 8.342], [5.064, 1.829, 2.322], [2.842, 0.508, 9.757], [6.704, 4.935, 7.724], [10.207, 4.905, 8.713], [2.978, 6.429, 7.557], [10.255, 10.538, 6.002], [5.683, 9.21, 11.043], [10.944, 2.079, 1.784], [9.981, 10.025, 8.653], [1.945, 4.772, 6.242], [10.905, 2.262, 7.791], [8.72, 6.952, 3.787], [9.996, 11.004, 2.429], [7.977, 0.64, 9.792], [1.794, 3.643, 8.758], [0.637, 4.373, 11.006], [6.328, 6.227, 5.304], [7.868, 7.881, 6.413], [7.602, 10.675, 0.718], [8.525, 3.469, 3.133], [3.767, 6.102, 4.86], [3.698, 2.671, 0.147], [5.447, 10.3, 2.266], [9.379, 8.024, 1.24], [8.087, 8.992, 9.993], [5.263, 6.783, 0.222], [2.396, 8.023, 4.127], [1.041, 4.383, 2.54], [8.319, 9.568, 4.142], [1.161, 0.082, 6.924], [5.15, 10.974, 8.84], [9.952, 2.483, 10.361], [4.205, 2.503, 8.246], [6.119, 2.61, 9.632], [2.254, 1.777, 2.38], [0.781, 6.016, 4.609], [1.419, 8.402, 6.459], [4.58, 4.036, 6.521], [3.239, 3.571, 4.059], [5.506, 0.561, 11.153], [2.5, 6.493, 10.69], [3.622, 8.694, 9.65], [5.927, 9.169, 5.495], [7.463, 2.182, 0.809], [6.556, 1.24, 7.162], [3.27, 4.811, 1.435], [6.626, 3.371, 5.435], [4.29, 5.05, 9.282], [8.074, 6.807, 8.598], [9.233, 1.734, 5.573], [1.279, 9.604, 8.889], [11.068, 8.733, 3.479], [0.191, 0.534, 4.228], [7.963, 4.518, 10.555], [7.19, 9.949, 7.879], [3.354, 8.474, 1.572], [5.244, 0.495, 5.267], [2.2, 10.552, 3.315], [1.316, 2.408, 5.586]], "Sr": [[2.957, 0.704, 5.012], [9.918, 10.187, 0.041], [7.247, 5.257, 1.551]], "Ta": [[5.213, 8.635, 1.507], [1.773, 8.927, 2.603], [7.249, 8.109, 4.524], [1.329, 4.098, 4.513], [6.761, 10.424, 9.977], [11.165, 3.468, 9.312], [3.047, 10.172, 8.746], [10.147, 7.11, 2.53], [1.659, 5.51, 0.828], [3.163, 4.511, 7.826], [11.122, 1.282, 6.169], [4.257, 6.858, 9.916], [5.618, 10.685, 6.669], [8.657, 8.685, 8.164], [6.133, 2.936, 7.654], [6.585, 0.66, 1.69], [0.132, 9.547, 7.324], [2.146, 6.844, 5.674], [7.909, 2.367, 4.468], [3.652, 2.997, 2.159], [5.118, 4.827, 4.755], [4.392, 1.65, 10.048]], "Ti": [[8.325, 4.923, 8.896], [10.06, 10.253, 3.999], [8.05, 2.399, 10.303], [6.617, 6.682, 7.257], [0.693, 0.563, 2.386], [10.445, 3.631, 2.503]]}}, "structure_relaxed_by_dft": {"cubic_cell_side_angstrom": 11.048, "positions_angstrom": {"O": [[10.056, 4.736, 2.495], [10.866, 3.318, 4.898], [3.689, 10.536, 6.462], [7.465, 0.628, 3.228], [9.588, 8.073, 6.71], [6.301, 7.862, 2.732], [0.962, 9.798, 1.113], [5.706, 4.655, 2.742], [5.73, 7.419, 8.48], [0.944, 6.865, 1.903], [8.091, 3.12, 8.166], [4.97, 2.018, 2.19], [2.617, 0.739, 9.4], [6.806, 5.097, 7.688], [10.268, 4.774, 8.404], [3.613, 6.574, 6.819], [10.299, 10.507, 5.756], [4.862, 9.238, 10.576], [10.695, 1.964, 1.561], [9.558, 9.594, 8.589], [1.837, 4.784, 6.505], [11.045, 2.257, 7.57], [8.474, 6.581, 4.093], [9.843, 10.459, 2.197], [7.747, 0.584, 9.683], [2.033, 3.552, 8.905], [0.602, 4.515, 10.821], [5.695, 6.317, 4.967], [7.202, 7.396, 6.484], [6.868, 10.087, 0.845], [8.455, 2.903, 3.528], [3.198, 5.378, 4.432], [3.529, 2.719, 0.04], [4.947, 10.449, 2.413], [9.306, 7.196, 1.559], [7.537, 8.81, 9.892], [5.276, 7.021, 0.339], [2.563, 8.069, 4.236], [1.428, 3.619, 2.791], [8.326, 9.266, 4.29], [1.207, 10.996, 6.885], [4.937, 0.066, 8.524], [9.915, 2.324, 10.085], [4.2, 2.706, 7.914], [6.03, 2.727, 9.443], [2.268, 1.291, 2.024], [0.696, 5.872, 4.501], [1.14, 7.999, 6.622], [4.815, 4.466, 6.565], [3.634, 3.094, 3.989], [5.315, 0.693, 10.903], [2.483, 6.848, 10.474], [3.426, 8.713, 8.649], [5.817, 9.193, 5.356], [7.474, 2.032, 0.805], [6.637, 1.4, 6.939], [3.178, 4.803, 1.397], [6.463, 3.399, 5.264], [4.138, 5.476, 9.105], [8.59, 6.756, 9.011], [9.018, 1.556, 5.774], [1.032, 9.517, 8.825], [10.859, 8.331, 3.615], [10.77, 1.057, 3.846], [8.039, 4.387, 10.407], [6.879, 9.834, 7.739], [3.379, 8.462, 1.79], [5.69, 0.735, 4.934], [1.342, 10.31, 3.525], [1.832, 2.074, 5.414]], "Sr": [[3.397, 0.414, 4.164], [9.616, 9.226, 0.094], [7.244, 5.727, 1.244]], "Ta": [[5.232, 8.842, 1.445], [1.63, 8.701, 2.528], [7.047, 7.9, 4.538], [1.714, 3.888, 4.646], [6.415, 10.33, 9.751], [0.112, 3.371, 9.149], [2.624, 10.363, 8.177], [10.082, 6.527, 3.088], [1.744, 5.671, 0.637], [3.237, 4.502, 7.796], [0.017, 1.399, 5.884], [4.296, 7.4, 9.77], [5.581, 10.716, 6.508], [8.159, 8.288, 8.01], [6.232, 3.153, 7.521], [6.349, 0.765, 1.722], [10.938, 9.359, 7.246], [2.109, 6.818, 5.504], [7.493, 1.81, 4.774], [3.248, 2.877, 1.957], [5.027, 4.561, 4.379], [4.27, 1.736, 9.716]], "Ti": [[8.426, 4.958, 8.77], [9.964, 9.977, 3.91], [8.044, 2.377, 10.143], [5.576, 6.373, 6.944], [0.475, 0.457, 2.108], [10.211, 2.964, 3.056]]}}, "run_times": ["melt and quench on the learned potential PET-MAD-S 1.6 (with VASP's single points, to correct its pressure), 6 runs (101 to 103 atoms): 7,374 to 8,135 s each on 4 vCPUs (AMD EPYC, Intel Xeon).", "r²SCAN+rVV10 relaxation in VASP, 6 runs (101 to 103 atoms): 681 to 3,503 s each on 16 vCPUs (AMD EPYC, Intel Xeon).", "r²SCAN response to a field in VASP, 4 runs (101 to 103 atoms): 2,038 to 3,167 s each on 16 vCPUs (AMD EPYC, Intel Xeon).", "r²SCAN+rVV10 force constants in VASP, 4 runs (101 to 103 atoms): 759 to 987 s each on 16 vCPUs (AMD EPYC, Intel Xeon).", "r²SCAN+rVV10 elastic constants in VASP, 6 runs (101 to 103 atoms): 1,144 to 2,210 s each on 16 vCPUs (AMD EPYC, Intel Xeon).", "HSE06 levels in VASP, 4 runs (101 to 103 atoms): 223 to 491 s each on 16 vCPUs (AMD EPYC, Intel Xeon).", "r²SCAN optical spectrum in VASP, 4 runs (101 to 103 atoms): 875 to 1,400 s each on 16 vCPUs (AMD EPYC)."]}